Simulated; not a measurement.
{"formula": "InVCl2F", "space_group": "P4/mmm", "property": "orbital make-up of the electronic states", "method": {"name": "r²SCAN+U (U = 1 eV on V), with Löwdin's projections of the states", "program": "our DFT code", "known_error": "In our tests on eleven compounds of Cr to Ni, VASP's U, which acts on other orbitals than our DFT code's, gave the d states 1 to 9 points more of the valence edge, in one made the lowest empty state another band's, and moved the d states' centre up by up to 0.4 eV and the anion's p down by up to 0.6 in the five where those were compared, while another choice of orbitals often changes a share by 10 to 60% of itself."}, "notes": ["Our DFT code projects the states on free atoms' orbitals, made orthogonal by Löwdin's method, and our own script averages over energy, so counts and shares are approximate.", "A shell's centre is the mean energy of the middle 80% of its filled states, over all its element's atoms, and its marks are the means around their 10% and 90% points. Its count includes its share of the bonds, so a formally empty shell has one too.", "What a shell has below the lowest energy that is counted, as in the 2s bands of N, O and F, is left out, so its count can be short.", "Energies are from the valence-band top, and states are counted down to −12 eV, or −17 for In 5s. A shell may have gaps between its marks, so its centre is a mean and needn't be a level. Weight in a distant band can pull a mark far out, and the centre too.", "The U lowers the filled states of the shell that it acts on and raises the empty ones, so these figures depend on its size.", "The shares of the highest filled and the lowest empty state are means over any states that are degenerate with them. Those within 0.3 eV can differ, since a flatter band nearby can outweigh that state.", "The rest of the states lies in shells that aren't named, such as most elements' outer s, or in no orbital, as between the atoms. Most metals' empty p shells aren't projected on, so their neighbours' counts and shares take in part of that weight.", "These states are calculated without spin–orbit coupling, which would split In 5p.", "The remaining notes are on the crystal's structure and ground state.", "In our tests on five chlorides and bromides, the gap in r²SCAN with a U was up to 1.5 eV too narrow. We have tested no fluoride, whose gap may be several eV too narrow.", "r²SCAN+U can choose the wrong magnetic order, or give one to a crystal that really has none."], "values": {"filled_shells": {"In 5s": {"electrons_per_atom": 1.9, "centre_eV": -2.93, "lower_mark_eV": -5.9, "upper_mark_eV": -1.3}, "In 5p": {"electrons_per_atom": 0.6, "centre_eV": -4.41, "lower_mark_eV": -5.6, "upper_mark_eV": -2.1}, "V 3d": {"electrons_per_atom": 3.5, "centre_eV": -0.92, "lower_mark_eV": -5.1, "upper_mark_eV": 0.0}, "Cl 3p": {"electrons_per_atom": 5.5, "centre_eV": -4.21, "lower_mark_eV": -5.7, "upper_mark_eV": -2.7}, "F 2p": {"electrons_per_atom": 5.7, "centre_eV": -5.05, "lower_mark_eV": -6.3, "upper_mark_eV": -3.7}}, "shares_within_0.3_eV_of_the_valence_band_top_percent": {"V 3d": 88, "F 2p": 7, "Cl 3p": 4, "the rest": 1}, "shares_within_0.3_eV_of_the_conduction_band_bottom_percent": {"In 5p": 85, "Cl 3p": 2, "In 5s": 1, "the rest": 11}, "shares_of_the_highest_filled_state_percent": {"V 3d": 86, "F 2p": 8, "Cl 3p": 5}, "shares_of_the_lowest_empty_state_percent": {"In 5p": 88, "the rest": 12}}, "structure": {"cell": {"a": 5.083, "c": 4.082}, "sites": [["In", "1a", 0, 0, 0], ["V", "1d", 0.5, 0.5, 0.5], ["Cl", "2e", 0, 0.5, 0.5], ["F", "1c", 0.5, 0.5, 0]], "relaxed_in": "r²SCAN+U (U = 1 eV on V)", "starting_structure": "a calculated one from the Alexandria database"}, "ground_state": {"method": "r²SCAN+U", "program": "our DFT code", "energy_above_hull_meV_per_atom": 66, "magnetic_order": "antiferromagnetic"}, "run_times": {"this_property": ["Our DFT code, r²SCAN+U single point with density of states (10 atoms, 5×5×5 k-mesh, 11×11×11 k-mesh for the density of states, spin-polarised): 21 s on 16 vCPUs (Intel Xeon)."]}}